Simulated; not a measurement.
{"formula": "Fe4Al13", "space_group": "C2/m", "property": "altermagnetism and spin splitting", "method": {"name": "r²SCAN", "program": "dft", "known_error": "Its classing of a given order agreed with a second analysis for all 137 antiferromagnets in our tests, so it is as sure as the calculated order and structure."}, "notes": ["The remaining notes are on the crystal's structure and ground state.", "A crystal with this formula and space group has been made, but this one began from another, predicted structure, and needn't have the same arrangement of atoms.", "r²SCAN puts the magnetic metals Cr, Fe and Co too low in energy beside many of their compounds, so one that has been made can seem unstable, most of all where that element is among its competing phases.", "r²SCAN can give a metal moments that are too large, or that the real one lacks, and can choose the wrong order."], "caution": "The crystal's structure or ground state is in some doubt; see the notes after the results.", "structure": {"cell": {"a": 17.154, "b": 4.064, "c": 7.688, "beta": 116.82}, "sites": [["Fe", "4i", 0.204, 0, 0.7102], ["Fe", "4i", 0.491, 0, 0.1937], ["Al", "2a", 0, 0, 0], ["Al", "4i", 0.0878, 0, 0.7972], ["Al", "4i", 0.0926, 0, 0.3707], ["Al", "4i", 0.2494, 0, 0.3863], ["Al", "4i", 0.2941, 0, 0.0836], ["Al", "4i", 0.3692, 0, 0.8429], ["Al", "4i", 0.4155, 0, 0.4328]], "relaxed_in": "r²SCAN", "starting_structure": "a guess, made by putting other elements into another crystal's structure, and relaxing or resizing it with learned potentials"}, "values": {"is_altermagnet": false, "largest_spin_moment_within_a_sphere_μB": 1.24}, "ground_state": {"method": "r²SCAN", "program": "dft", "energy_above_hull_meV_per_atom": 27, "magnetic_order": "antiferromagnetic"}, "notes_on_the_results": {"notes": ["In the calculated order, spins are parallel out to 3.13 Å, and opposed in all of the Fe2–Fe2 pairs at 4.06 Å and in all at 4.58 Å. An element's sites are numbered as they come in the structure. The real crystal's pattern can be another.", "It isn't an altermagnet, since a translation takes one spin's atoms to the other's, which makes the two spins' bands the same at every k-point. None of the orders that were searched is one.", "The remaining notes are on the crystal's structure and ground state.", "The crystal lies 27 meV per atom above another structure of this formula, one from the Materials Project in space group C2/m too but with its atoms arranged differently."]}}